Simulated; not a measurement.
{"material": "amorphous SiO₂/largely crystalline HfO₂ with an oxide layer of 50% La and 50% Sm", "family": "dipole layers between amorphous silica and largely crystalline hafnia", "design": {"dopant": "La", "codopant": "Sm", "share": 50}, "added_cations_1e14_per_cm2": {"La": 3.63, "Sm": 3.63}, "method": "Learned potentials made this structure. NEP89 quenched the two films, and PET-MAD relaxed them, and then, with every mass set to 25 u, melted the middle of the stack at 5000 K, held it at 3200 K for 4.5 ps, cooled it to 1400 K in 9 ps and then to 100 K, and relaxed it. r²SCAN in our DFT code at 500 eV (PAW, Γ point, dipole correction) then relaxed it for up to 12 steps, towards 0.12 eV/Å. Atoms tagged 0 stayed where the potentials put them, and those tagged 2 moved as one body. The undoped stacks' and crystalline oxides' values were calculated beforehand in our DFT code, with the same PAW files. A threshold shift is the vacuum step of a blank, which is the same stack with a layer of HfO₂, less this stack's. The learned potential is poor for open 4f shells, so it melted Y in place of Sm, and only the DFT relaxation tells the two apart. There Sm is trivalent, with its 4f electrons held in the core, so their levels are left out of the gap.", "check_against_measurements": "This method missed its check: for six elements, differences between mean shifts were 0.32 V off, where 0.25 was allowed and predicting no change gives 0.44. That supports a large change's direction, and not its size. The other quantities are unchecked. No measured shift was compared for Sm.", "limits": "There is no silicon channel, gate metal or fixed charge, and the layer was put at the interface by hand. The potentials have no explicit long-range electrostatics. PET-MAD's energies favour large dipoles more than r²SCAN's do, so it probably exaggerates differences between layers. The slab's free faces can set its gap. The melt's height is fixed by an assumed volume for each oxide, which the added thickness mostly repeats.", "note": "This is one small glass. Its step scatters from glass to glass by 0.6 to 1.2 V, depending on the layer, so only the mean of many is a prediction. A state's shares are as our DFT code divides it among the atoms, and another division would give other shares.", "caution": "Some of these results are doubtful; see the notes after them.", "zero_of_the_shifts": "The blank only adds HfO₂ to HfO₂, which should shift nothing, yet its vacuum step lies 0.26 ± 0.05 V from that of the stack with no layer, for an unknown cause. So the zero of these shifts is unsure by about that much, and those from the blank were mostly more negative than the measured ones.", "threshold_shift_of_all_cells_V": {"mean": -0.546, "standard_error": 0.072, "cells": 128, "mean_from_the_stack_with_no_layer": -0.282}, "r2SCAN": {"vacuum_step_hafnia_less_silica_eV": -1.645, "slab_gap_eV": 3.733, "highest_filled_state_shares": {"Si": 0.0, "O": 0.94, "Hf": 0.02, "Sm": 0.03, "La": 0.01}, "lowest_empty_state_shares": {"Si": 0.0, "O": 0.39, "Hf": 0.61, "Sm": 0.0, "La": 0.0}, "threshold_shift_V": -0.187, "largest_force_left_eV_per_angstrom": 0.374, "dopants": {"La": {"effective_coordination_number": 5.45, "oxygen_bond_angstrom": 2.433, "share_of_its_oxygens_on_Si": 0.6, "share_of_its_oxygens_on_Hf": 0.4}, "Sm": {"effective_coordination_number": 5.3, "oxygen_bond_angstrom": 2.349, "share_of_its_oxygens_on_Si": 0.47, "share_of_its_oxygens_on_Hf": 0.29}}, "Si_O_Si_bridges": 42, "oxygens_on_one_Si": 12, "O_O_bonds": 0}, "structure_from_the_learned_potentials": {"cell_angstrom": [10.5, 10.5, 30.0], "elements": "Si O O O O Si O Si O O O O O O O O Si O O O O Si Si O Si Si Si Si O O O O O O O O O Si O O O Si Si O O O Si O Si Si Si Si O O Si O O O O O O O Si Si O O Si Si O Si O O Hf O O O Hf O O Hf O Hf Hf Hf O O O Hf Hf Hf O O O O O O O O O O O Hf O Hf Hf O O O Hf Hf O Hf O Hf O O O O O Hf Hf O O O O O Hf O O O O Hf Hf O Hf O O O O O O O Hf Hf O O Sm Sm O La O O La Sm O O O La O O La O O Sm", "tags": "11111001100110100000000001110111011111111100100110011011011010110000000121211111112121121212121212212222112111111121222221222111221221112222122211111111111111111111", "positions_angstrom": [[1.545, 9.6, 11.665], [6.044, 3.677, 11.554], [0.142, 10.036, 12.313], [1.58, 7.974, 11.566], [2.66, 10.243, 12.684], [8.188, 0.898, 7.111], [1.486, 5.811, 5.462], [5.192, 3.232, 12.837], [1.534, 5.311, 12.39], [5.612, 6.841, 7.458], [10.018, 4.666, 8.721], [8.227, 3.297, 10.183], [9.866, 5.889, 13.465], [2.063, 1.444, 8.082], [8.682, 9.17, 10.773], [3.98, 1.221, 6.133], [5.26, 0.381, 6.704], [0.76, 6.857, 7.777], [5.217, 0.581, 8.304], [10.128, 4.132, 6.215], [8.543, 2.496, 7.437], [6.962, 6.324, 8.257], [1.515, 7.2, 6.371], [6.756, 0.891, 6.299], [4.861, 9.972, 9.413], [2.116, 6.441, 11.392], [9.452, 2.459, 10.864], [9.058, 10.184, 12.043], [9.312, 0.175, 6.137], [4.224, 4.448, 13.316], [7.94, 5.531, 11.605], [3.696, 6.515, 11.791], [3.102, 7.544, 6.585], [5.25, 10.269, 13.34], [4.212, 1.998, 12.496], [4.214, 0.096, 10.728], [6.252, 9.354, 10.003], [0.21, 4.579, 13.028], [1.624, 10.28, 10.197], [10.434, 1.733, 9.728], [6.505, 5.357, 9.495], [6.47, 3.835, 15.562], [1.259, 4.335, 6.175], [4.125, 8.691, 8.72], [1.726, 5.86, 9.941], [7.865, 5.227, 7.392], [2.407, 1.551, 6.452], [8.531, 7.418, 15.201], [8.394, 6.022, 16.009], [0.943, 5.465, 8.598], [9.067, 4.085, 7.47], [7.735, 9.165, 9.43], [8.34, 9.632, 13.369], [0.387, 9.993, 8.001], [4.177, 0.359, 12.34], [6.083, 2.9, 14.206], [1.448, 0.438, 5.756], [8.746, 1.223, 11.667], [3.062, 6.427, 14.467], [7.754, 7.709, 8.69], [10.2, 3.434, 11.952], [8.077, 10.421, 8.456], [7.194, 4.476, 10.702], [4.166, 6.11, 13.314], [0.643, 8.482, 5.818], [5.111, 9.277, 6.379], [0.287, 9.986, 6.378], [4.492, 8.036, 7.263], [2.027, 2.975, 5.718], [0.948, 0.635, 9.002], [1.867, 4.512, 7.678], [0.706, 3.936, 14.467], [8.323, 9.685, 23.0], [5.825, 2.591, 20.442], [4.442, 9.678, 24.486], [3.352, 2.765, 20.892], [9.63, 0.89, 20.435], [8.457, 0.878, 18.805], [5.959, 7.91, 18.66], [2.307, 6.149, 18.927], [7.247, 6.232, 17.111], [4.719, 7.988, 20.399], [0.488, 0.924, 24.097], [2.042, 9.51, 19.141], [7.208, 0.936, 22.716], [8.852, 6.096, 20.582], [9.859, 5.531, 16.467], [5.74, 0.931, 24.11], [7.26, 6.393, 19.091], [3.08, 6.169, 23.006], [3.564, 4.364, 18.814], [1.633, 9.671, 24.524], [5.92, 6.302, 20.665], [4.442, 6.173, 24.487], [0.614, 8.75, 15.105], [1.634, 6.169, 24.524], [0.489, 2.359, 20.199], [6.887, 6.185, 24.538], [1.637, 2.67, 24.523], [0.937, 7.576, 19.41], [4.492, 4.429, 22.522], [0.49, 7.922, 24.101], [4.488, 0.926, 22.525], [0.489, 4.422, 24.1], [2.14, 2.838, 19.146], [3.335, 9.618, 20.891], [4.445, 2.681, 24.479], [1.047, 4.734, 19.606], [7.153, 2.601, 18.793], [9.796, 8.104, 20.394], [6.417, 4.509, 19.011], [4.628, 0.925, 20.329], [2.367, 6.132, 16.94], [9.772, 4.169, 20.264], [9.735, 0.936, 22.513], [3.013, 0.949, 19.041], [9.74, 7.93, 22.517], [4.492, 7.921, 22.528], [9.692, 9.685, 24.471], [5.739, 4.431, 24.112], [8.325, 6.185, 23.005], [5.822, 9.738, 20.412], [7.21, 7.933, 22.72], [6.888, 2.683, 24.532], [6.885, 9.683, 24.529], [8.49, 9.682, 20.902], [4.851, 4.438, 20.418], [7.226, 9.763, 16.716], [1.961, 0.922, 22.709], [9.694, 6.18, 24.478], [1.139, 10.02, 17.563], [8.323, 2.686, 23.001], [3.078, 9.672, 23.007], [0.477, 9.87, 20.383], [7.121, 9.744, 18.707], [3.374, 6.186, 20.789], [9.737, 4.433, 22.516], [1.966, 7.92, 22.716], [7.21, 4.438, 22.721], [1.962, 4.421, 22.71], [8.47, 2.647, 20.865], [9.696, 2.681, 24.473], [5.741, 7.929, 24.114], [3.078, 2.673, 23.002], [5.547, 6.78, 13.794], [1.407, 3.004, 17.286], [1.877, 0.009, 15.649], [9.95, 3.118, 16.337], [5.163, 4.631, 16.031], [2.961, 3.845, 15.626], [8.977, 3.683, 18.508], [3.431, 1.65, 15.542], [7.752, 7.19, 12.994], [0.843, 6.672, 15.155], [5.836, 0.947, 18.51], [3.89, 9.329, 16.014], [10.188, 1.086, 15.591], [4.609, 7.278, 16.356], [8.538, 8.112, 18.862], [7.041, 2.747, 16.655], [5.432, 0.523, 15.559], [3.422, 7.969, 18.776], [7.757, 4.762, 15.097], [9.155, 9.677, 15.479]]}, "structure_after_r2SCAN": {"cell_angstrom": [10.5, 10.5, 30.0], "elements": "Si O O O O Si O Si O O O O O O O O Si O O O O Si Si O Si Si Si Si O O O O O O O O O Si O O O Si Si O O O Si O Si Si Si Si O O Si O O O O O O O Si Si O O Si Si O Si O O Hf O O O Hf O O Hf O Hf Hf Hf O O O Hf Hf Hf O O O O O O O O O O O Hf O Hf Hf O O O Hf Hf O Hf O Hf O O O O O Hf Hf O O O O O Hf O O O O Hf Hf O Hf O O O O O O O Hf Hf O O Sm Sm O La O O La Sm O O O La O O La O O Sm", "tags": "11111001100110100000000001110111011111111100100110011011011010110000000121211111112121121212121212212222112111111121222221222111221221112222122211111111111111111111", "positions_angstrom": [[1.418, 9.605, 11.652], [5.782, 3.329, 11.141], [0.056, 10.168, 12.266], [1.391, 7.978, 11.55], [2.561, 10.187, 12.674], [8.188, 0.898, 7.111], [1.486, 5.811, 5.462], [5.045, 3.149, 12.559], [1.499, 5.364, 12.371], [5.612, 6.841, 7.458], [10.018, 4.666, 8.721], [8.146, 3.285, 10.051], [9.704, 5.802, 13.118], [2.063, 1.444, 8.082], [8.666, 9.157, 10.768], [3.98, 1.221, 6.133], [5.26, 0.381, 6.704], [0.76, 6.857, 7.777], [5.217, 0.581, 8.304], [10.128, 4.132, 6.215], [8.543, 2.496, 7.437], [6.962, 6.324, 8.257], [1.515, 7.2, 6.371], [6.756, 0.891, 6.299], [4.861, 9.972, 9.413], [2.055, 6.499, 11.353], [9.352, 2.416, 10.719], [8.96, 10.22, 12.048], [9.312, 0.175, 6.137], [4.233, 4.485, 12.981], [7.468, 5.175, 11.844], [3.639, 6.653, 11.66], [3.102, 7.544, 6.585], [5.16, 10.264, 13.205], [3.942, 1.978, 12.418], [4.13, 0.082, 10.674], [6.249, 9.362, 10.008], [0.123, 4.526, 12.783], [1.597, 10.284, 10.198], [10.351, 1.688, 9.625], [6.49, 5.38, 9.494], [6.334, 3.672, 15.27], [1.259, 4.335, 6.175], [4.125, 8.691, 8.72], [1.723, 5.857, 9.924], [7.865, 5.227, 7.392], [2.407, 1.551, 6.452], [8.384, 7.239, 14.956], [8.272, 5.869, 15.796], [0.943, 5.465, 8.598], [9.067, 4.085, 7.47], [7.731, 9.173, 9.422], [8.232, 9.615, 13.328], [0.387, 9.993, 8.001], [4.041, 0.349, 12.271], [6.007, 2.823, 13.868], [1.448, 0.438, 5.756], [8.619, 1.238, 11.582], [3.094, 6.402, 14.28], [7.754, 7.709, 8.69], [10.215, 3.408, 11.679], [8.077, 10.421, 8.456], [6.992, 4.307, 10.636], [4.189, 6.127, 13.119], [0.643, 8.482, 5.818], [5.111, 9.277, 6.379], [0.287, 9.986, 6.378], [4.492, 8.036, 7.263], [2.027, 2.975, 5.718], [0.948, 0.635, 9.002], [1.867, 4.512, 7.678], [0.545, 3.844, 14.208], [7.935, 9.374, 22.612], [5.46, 2.302, 20.112], [4.054, 9.367, 24.098], [2.982, 2.434, 20.508], [9.298, 0.585, 20.041], [8.164, 0.575, 18.386], [5.656, 7.592, 18.405], [1.98, 5.864, 18.54], [7.05, 6.038, 16.827], [4.344, 7.676, 20.045], [0.1, 0.612, 23.709], [1.678, 9.216, 18.705], [6.82, 0.625, 22.329], [8.518, 5.808, 20.248], [9.751, 5.485, 16.287], [5.351, 0.62, 23.722], [6.953, 6.06, 18.796], [2.692, 5.858, 22.618], [3.236, 4.061, 18.438], [1.245, 9.36, 24.136], [5.564, 5.978, 20.346], [4.054, 5.861, 24.1], [0.475, 8.688, 14.671], [1.246, 5.857, 24.137], [0.13, 2.065, 19.785], [6.499, 5.873, 24.15], [1.249, 2.358, 24.136], [0.61, 7.282, 19.028], [4.104, 4.117, 22.135], [0.102, 7.61, 23.713], [4.1, 0.615, 22.137], [0.101, 4.11, 23.712], [1.8, 2.557, 18.748], [2.933, 9.314, 20.503], [4.057, 2.369, 24.092], [0.722, 4.436, 19.222], [6.834, 2.327, 18.508], [9.482, 7.809, 20.014], [6.055, 4.218, 18.656], [4.248, 0.634, 19.948], [2.157, 5.857, 16.599], [9.469, 3.875, 19.914], [9.347, 0.624, 22.125], [2.644, 0.633, 18.622], [9.351, 7.618, 22.13], [4.104, 7.609, 22.14], [9.304, 9.373, 24.083], [5.351, 4.12, 23.724], [7.937, 5.873, 22.618], [5.428, 9.445, 20.098], [6.822, 7.621, 22.332], [6.5, 2.371, 24.144], [6.497, 9.371, 24.142], [8.12, 9.395, 20.506], [4.498, 4.144, 20.048], [6.785, 9.343, 16.491], [1.573, 0.61, 22.321], [9.306, 5.868, 24.091], [0.642, 9.687, 17.17], [7.935, 2.374, 22.614], [2.69, 9.361, 22.619], [0.133, 9.574, 19.979], [6.779, 9.431, 18.466], [3.009, 5.886, 20.414], [9.349, 4.122, 22.129], [1.578, 7.608, 22.328], [6.822, 4.127, 22.334], [1.574, 4.109, 22.323], [8.108, 2.334, 20.464], [9.308, 2.37, 24.085], [5.353, 7.617, 23.727], [2.69, 2.361, 22.614], [5.542, 6.83, 13.615], [1.193, 2.708, 16.888], [1.7, 0.023, 15.303], [9.655, 3.002, 15.968], [5.063, 4.537, 15.689], [2.839, 3.789, 15.347], [8.603, 3.521, 18.195], [3.372, 1.627, 15.318], [7.724, 7.166, 12.732], [0.759, 6.595, 14.803], [5.526, 0.668, 18.212], [3.663, 9.283, 15.879], [9.962, 0.962, 15.254], [4.586, 7.279, 16.069], [8.24, 7.832, 18.505], [6.733, 2.492, 16.36], [5.314, 0.437, 15.415], [3.095, 7.691, 18.402], [7.751, 4.485, 14.98], [9.07, 9.486, 15.583]]}, "notes_on_the_results": {"known_limit": "Where our DFT code holds a lanthanide's 4f shell in the core, it uses pslibrary's PAW files with an added f projector. That projector was set by agreement with VASP, so a repeat in VASP isn't wholly independent. "}, "run_times": ["melt and quench of 2 cells with the learned potential PET-MAD, 64 runs (164 atoms): 2,513 to 6,662 s each on 4 vCPUs (AMD EPYC, Intel Xeon).", "r²SCAN relaxation in our DFT code, 128 runs (164 atoms): 166 to 1,082 s each on 16 vCPUs (AMD EPYC, Intel Xeon).", "HSE06 single point in our DFT code, 4 runs (164 atoms): 564 to 1,004 s each on 16 vCPUs (AMD EPYC, Intel Xeon)."]}